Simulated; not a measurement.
{"property": "adsorption energy", "adsorbate": "HfCl4", "adsorbate_name": "hafnium tetrachloride", "adsorbate_formula": "Cl4Hf", "surface": "α-quartz SiO₂(0001) with 9.7 geminal silanols per nm²", "series": ["Adsorption of compounds of Hf on α-quartz SiO₂(0001) with 9.7 geminal silanols per nm², changing the ligands", "Adsorption of the compounds MCl4 on α-quartz SiO₂(0001) with 9.7 geminal silanols per nm², changing the central atom M", "Adsorption of HfCl4 on hydroxylated SiO₂, changing its form and face", "Adsorption of HfCl4 on α-quartz SiO₂(0001), changing how the surface is ended"], "definition": "The energy of the slab with one adsorbate, less those of the relaxed clean slab and the free adsorbate, so that a negative one means binding. It has no zero-point, thermal or spin–orbit term.", "method": "Plane-wave PAW DFT, with a dipole correction and Gaussian smearing of 0.01 eV, extrapolated to none. r²SCAN+rVV10 relaxed the slabs at a cutoff of 570 eV with the Γ point. rev-vdW-DF2, RPBE-D3, HSE06-D3 and ωB97M-V are self-consistent single points on those structures, at 510 eV (570 for ωB97M-V). D3 is the dftd3 library's, with zero damping for RPBE and Becke–Johnson damping for HSE06. The free adsorbate is in a box, at Γ. The DFT code's cutoffs are the middle of a smooth edge, and its single points have its search for lower electronic states. The slab's runs have no spin, and that with the adsorbate was tested for a magnetic state.", "slab": "The slab was cut from the bulk crystal, with five planes of Si. Its lowest layers are held at the bulk's places, and their cut bonds are capped with OH. Its top was annealed with the learned potential PET-MAD-S 1.6, and r²SCAN+rVV10 then chose among several forms. Its cell has 35 Si, 84 O and 28 H, and one adsorbate on one side, which is 0.70 per nm².", "search": "The learned potential PET-MAD with D3 and another learned potential proposed poses from 208 starts and 48 further moves. DFT took a few steps in 9 trials, and went on to relax 3. The search was for the whole molecule, and didn't look for its reactions, whose products may lie much lower. Starts were put in contact, so a barrier may lie between the gas and a structure here.", "known_errors": "Against 14 measured energies of small molecules on hydroxylated silica, r²SCAN+rVV10 failed our check. It missed them by 0.51 eV on average (95% of their mean), mostly binding too strongly, and changes between like cases by 0.30 eV (326%). The other methods' errors in the energies were 83% in rev-vdW-DF2, 78% in RPBE-D3, 101% in HSE06-D3 and 93% in ωB97M-V. All but one of those cases set a powder against the best site of a small patch of glass, which has deep hollows and strained Si. They leave out additions across a Si–O bond, by a rule made after the first results. On quartz, the one crystal, r²SCAN+rVV10's error was 5%. None of those adsorbates had Cl or Hf. In 76 adsorptions of molecules on silicon and, less often, its oxide and nitride, mostly weak ones, the mean differences from our values corrected to CCSD(T) were 8% (0.05 eV) for r²SCAN+rVV10, 10% for rev-vdW-DF2, 12% for ωB97M-V, 15% for RPBE-D3 and 17% for HSE06-D3. In 70 random cases, two searches that were at least as thorough as this one differed by over 0.05 eV in five (by up to 1.2 eV, or about 50%), and in a sixth only one of them found a minimum with the molecule whole. So a lower structure is missed in a few per cent or more. In 25 cases, 1.3 to 2 times the area moved the energy by 0.02 eV on average (1%), and 0.19 at most. In 27 cases on nine crystalline faces, a slab half as thick again moved it by 0.01 eV on average (1%) and 0.08 at most, but on rutile TiO₂(110) the thickness moved it by up to 0.3 eV (12%).", "adsorption_energy_eV": {"r²SCAN+rVV10": -1.2, "rev-vdW-DF2": -0.83, "RPBE-D3": -0.69, "HSE06-D3": -1.16, "ωB97M-V": -1.33}, "agreement": "The 5 functionals agree on the sign. They span 0.64 eV, or 53% of r²SCAN+rVV10's value.", "log10_of_the_desorption_rate_per_s": {"about": "Only an estimate, which takes the binding energy for the barrier. Its prefactor of 1e16 per second is assumed, and could be off by two or three powers of ten. Each 0.1 eV of error in the energy is about another, and r²SCAN+rVV10 mostly binds too strongly, so the true rate is probably higher, and may lie outside the range. A reaction may come first.", "150 °C": {"r²SCAN+rVV10": 2, "range_over_the_functionals": [0, 8]}, "300 °C": {"r²SCAN+rVV10": 5, "range_over_the_functionals": [4, 10]}}, "in_r²SCAN+rVV10": {"geometry": {"about": "A bond here is a distance within 0.4 Å of the sum of two covalent radii, or 0.3 Å with H.", "binding": "Its Hf is bonded to 2 O of the surface. It accepts 1 hydrogen bond.", "bonds_to_the_surface": {"adsorbate Hf (which had bonds to 4 Cl) to surface O (which had bonds to 1 H and 1 Si)": {"ang": [2.29, 2.38], "bond_index_ICOBI": [0.33, 0.26]}}, "hydrogen_bonds_ang": [{"surface O–H···Cl": 2.42}], "height_of_its_lowest_Cl_over_the_outermost_O_ang": 1.55, "its_most_changed_bonds_free_and_adsorbed_ang": {"Hf–Cl": [[2.3, 2.436], [2.3, 2.38], [2.3, 2.346], [2.3, 2.318]]}, "largest_move_in_the_slab_but_for_H_ang": {"O": 0.18}, "shortest_distance_to_its_periodic_images_ang": 8.54}, "parts_of_the_energy_eV": {"straining_the_slab": 0.96, "straining_the_adsorbate": 1.16, "joining_the_two_in_those_shapes": -3.32}, "rVV10's_term_within_the_whole_eV": -0.45, "bader_charges_e": {"net_on_the_adsorbate's_atoms": -0.05, "at_its_closest_bonds_before_and_after": {"adsorbate Hf (which had bonds to 4 Cl)": [2.39, 2.53], "surface O (which had bonds to 1 H and 1 Si)": [-1.47, -1.48]}}, "dipole_of_the_free_adsorbate_debye": 0.01, "shift_of_the_vacuum_level_on_adsorption_eV": 0.77, "vibrations": {"about": "Harmonic and unscaled. The slab is fixed but for atoms bonded to the adsorbate (unless 6.5 or more times as heavy as their partner), so some modes are partly the slab's. The zero-point change is with all of it fixed. The adsorbed list has only modes with over 12% of their kinetic energy on the adsorbate, so it may lack the Hf–O stretching against the surface, in which mostly the slab's lighter atom moves. Modes against the surface are rough, and those under 100 cm⁻¹ aren't listed.", "free_per_cm": [398, 396, 396, 383, 103, 103, 103, 103, 103], "adsorbed_per_cm": [375, 355, 336, 312, 302, 152, 151, 143, 135, 112, 102], "change_of_zero_point_energy_on_adsorption_eV": 0.03}, "other_relaxed_structures": [{"binding": "Its Hf is bonded to 1 O of the surface. It accepts 1 hydrogen bond.", "closest_bonds": ["adsorbate Hf (which had bonds to 4 Cl) to surface O (which had bonds to 1 H and 1 Si), 2.30 Å"], "energy_from_the_same_zero_eV": -0.99}], "structure": {"about": "In Å, from the slab's nearest atom, with z along the outward normal.", "cell_ang": [[12.878, 0.0, 0.0], [-6.439, 11.153, 0.0], [0.0, 0.0, 30.0]], "adsorbate": ["Hf 0.42 1.49 1.69", "Cl 1.20 3.39 2.81", "Cl -0.11 0.00 3.38", "Cl -1.81 2.24 1.34", "Cl 2.68 0.64 1.37"], "nearest_atoms_of_the_slab": ["O 0.00 0.00 0.00", "O 0.83 2.75 -0.29", "H 3.68 2.78 0.85", "H -1.69 4.63 0.14", "H -0.97 -0.12 -0.15", "H 1.80 2.85 -0.34", "H 5.06 0.24 -0.19", "H 3.77 -1.64 0.00", "O 2.16 0.10 -1.65", "H -4.23 3.44 -0.20", "O 3.78 3.20 -0.02", "O -2.37 1.64 -1.67", "O -4.56 1.63 -0.13", "O -0.79 4.94 -0.07", "O 4.73 -1.47 -0.08", "Si 0.97 -0.82 -1.10", "O 5.47 1.10 -0.44", "O -3.82 4.30 -0.42", "Si -3.62 0.76 -1.14", "O 1.71 -2.08 -0.44", "O -2.85 -0.50 -0.46", "Si 0.08 4.01 -1.08", "Si 4.70 2.35 -1.10"]}}, "orbital_levels_from_the_vacuum_eV": {"about": "A thin slab's edges differ from a thick crystal's, and may be those of either face. An empty level within 1.2 eV of the vacuum is left out.", "r²SCAN+rVV10": {"clean_slab_over_the_whole_zone": {"highest_filled": -8.37, "lowest_empty": -1.91}, "free_adsorbate": {"highest_filled": -8.66, "lowest_empty": -2.77}, "with_the_adsorbate_on_the_mesh": {"highest_filled": -8.15, "lowest_empty": -2.91, "shares_of_those_on_the_adsorbate": [0.94, 0.91]}}, "HSE06": {"clean_slab_over_the_whole_zone": {"highest_filled": -9.29, "lowest_empty": -1.64}, "free_adsorbate": {"highest_filled": -9.29, "lowest_empty": -2.47}, "with_the_adsorbate_on_the_mesh": {"highest_filled": -8.76, "lowest_empty": -2.56, "shares_of_those_on_the_adsorbate": [0.95, 0.9]}}}, "runs_below": "They are those on the slab with its adsorbate, and any that ran out of memory. The references' had like inputs, and are left out with their warnings. The first steps were stopped after six on purpose, which the DFT code can call a failure.", "run_times": ["relaxations with a learned potential, and not DFT (152 atoms): 31 s on one shared H100.", "search for poses with the learned potential PET-MAD-S 1.6.0 and D3 (152 atoms): 1,172 s on 16 vCPUs (Intel Xeon).", "r²SCAN+rVV10 first steps from several poses in the DFT code, 3 runs (152 atoms): 118 to 462 s each on 8 vCPUs (AMD EPYC).", "r²SCAN+rVV10 relaxation, 3 runs (152 atoms): 45 to 226 s each on 8 vCPUs (AMD EPYC).", "r²SCAN+rVV10 forces at displaced structures, for vibrations, in the DFT code (152 atoms): 1,646 s on 8 vCPUs (AMD EPYC).", "r²SCAN+rVV10 single point, 2 runs (152 atoms): 213 to 330 s each on 8 vCPUs (AMD EPYC).", "rev-vdW-DF2 and RPBE single points (152 atoms): 58 s on 8 vCPUs (AMD EPYC).", "HSE06 single point (152 atoms): 13 s on one H200.", "ωB97M-V single point (152 atoms): 21 s on one H200."]}